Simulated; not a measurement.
{"material": "monolayer SnS₂ on W(110)", "family": "contacts to monolayer semiconductors", "design": {"channel": "SnS2", "contact": "W", "face": null}, "system": "monolayer SnS₂ on W(110)", "channel": "SnS₂", "contact": "W", "contact_structure": "bcc", "contact_face": "(110)", "method": "One unstrained sheet on a slab of the contact, relaxed in r²SCAN+rVV10 by our DFT code, with 0.1 eV of Gaussian smearing, from a structure that the learned potential PET-MAD had chosen and relaxed. The free sheet's HSE06 band edges, with spin–orbit shifts from r²SCAN in VASP, are placed by the electrostatic potential at the sheet's innermost atoms. The values are the cells' weighted mean.", "check_against_measurements": {"summary": "Against published spectra of 18 monolayers on clean conductors (such as those of Bruix et al.), hole barriers were 0.20 eV off (root mean square, and 0.64 at worst), and the change from one channel to another 0.13 eV off, while three monolayer transistors' electron barriers (Xing et al. and Liu et al.) were 0.16 to 0.63 eV under the calculated ones. The change from one contact to another is much less sure: in those spectra it was 0.23 eV off, no better than predicting no change (0.20), and in devices, mostly of thicker flakes that were calculated as one sheet, it was 0.34 eV off against 0.42, a gain that rests on one laboratory's series, with only 5 of 14 large calculated changes measured at half their size or more. One more measured contact gave no result, as its relaxation didn't settle. A later comparison, with one spectrum each of MoSSe, WSSe, PtTe₂, phosphorene, arsenene and PbI₂ (such as that of Sakano et al.), was worse: their hole barriers were 0.38 eV off (0.73 for phosphorene), and a change of channel 0.41 eV, against 0.73 for predicting none. Beyond those, only the dichalcogenides of Mo and W, PtSe₂, InSe and GaSe were compared. The other properties, the metallic compounds and most of the other contacts weren't.", "properties": {"electron barrier": {"bar": "missed, with an error of 0.23 eV in a change of contact in spectra, against 0.20 for predicting no change, though it met the bar in devices and, over all the spectra, for a change of channel", "least_change_taken_as_resolved": "0.45 eV"}, "hole barrier": {"bar": "missed, with an error of 0.23 eV in a change of contact in spectra, against 0.20 for predicting no change, though it met the bar in devices and, over all the spectra, for a change of channel", "least_change_taken_as_resolved": "0.45 eV"}}, "failed": {"a barrier's change between two contacts, against spectra": "an error in a change of 0.23 eV, against a bar of 0.40 and 0.20 for predicting no change, though it beat that against devices"}}, "limits": "This is an ideal, clean and static contact to an undoped sheet, unlike a metal that is evaporated straight onto one. The free sheet's edges are moved rigidly, which leaves out the contact's screening of the gap and the mixing of their states. Barriers read from transistors can be far lower. Only pure Fe, Co and Ni have spin, and no charge density wave is looked for, though a contact's free top layer can relax into one. The sheet can shift one thin slab's work function by up to about 0.3 eV.", "caution": "Some of these results are doubtful; see the notes after them.", "definitions": "The electron barrier is the sheet's conduction edge less the Fermi level, and the hole barrier the Fermi level less its valence edge. The spacing is between the two facing planes of atoms. The work of separation parts the two without letting either relax.", "free_sheet": {"structure": "1T", "lattice_A": [3.655, 3.655], "ionisation_energy_eV": 7.399, "electron_affinity_eV": 4.935}, "values": {"electron_barrier_eV": 0.878, "hole_barrier_eV": 1.586, "work_function_of_slab_underside_eV": 4.913, "vacuum_level_change_on_adding_sheet_eV": 0.96, "rigid_work_of_separation_J_per_m2": 7.588, "spacing_between_outer_planes_A": 1.777}, "cells": [{"contact_thickness": "4 planes", "contact_strains": [0.022, 0.0013], "area_A2": 57.85, "weight": 0.5, "values": {"electron_barrier_eV": 0.875, "hole_barrier_eV": 1.589, "work_function_of_slab_underside_eV": 4.932, "vacuum_level_change_on_adding_sheet_eV": 0.924, "rigid_work_of_separation_J_per_m2": 7.834, "spacing_between_outer_planes_A": 1.712}, "largest_force_eV_per_A": 0.025, "structure_from_learned_potential": {"cell_A": [[-0.0, 6.331, 0.0], [-9.138, -3.165, 0.0], [0.0, 0.0, 27.583]], "symbols": ["Sn", "S", "S", "Sn", "S", "S", "Sn", "S", "S", "Sn", "S", "S", "Sn", "S", "S", "W", "W", "W", "W", "W", "W", "W", "W", "W", "W", "W", "W", "W", "W", "W", "W", "W", "W", "W", "W", "W", "W", "W", "W", "W", "W", "W", "W", "W", "W", "W", "W"], "positions_A": [[-8.81, -0.86, 19.087], [-8.824, 1.229, 20.583], [-6.14, 0.064, 15.324], [-5.167, -0.917, 19.002], [-5.163, 1.201, 20.464], [-2.869, 0.018, 15.317], [-7.029, 2.266, 19.06], [-6.974, 4.384, 20.516], [-5.985, 3.104, 15.302], [-1.471, -0.903, 19.054], [-1.518, 1.214, 20.507], [0.486, 1.47, 15.293], [-3.326, 2.253, 19.008], [-3.336, 4.371, 20.468], [-2.174, 3.202, 15.307], [-6.853, -1.599, 13.689], [-4.562, 0.011, 13.553], [-6.938, 1.585, 13.623], [-0.036, -0.029, 13.529], [-2.338, 1.568, 13.541], [-4.471, 3.172, 13.516], [-0.13, 3.157, 13.656], [-2.288, 4.804, 13.548], [-6.854, 3.166, 11.353], [-4.569, -1.583, 11.353], [-6.854, 0.0, 11.353], [0.0, 4.748, 11.353], [-2.284, 0.0, 11.353], [-4.569, 1.583, 11.353], [0.0, 1.583, 11.353], [-2.284, 3.166, 11.353], [-6.854, 1.583, 9.137], [-4.569, 3.166, 9.137], [-6.854, -1.583, 9.137], [0.0, 3.166, 9.137], [-2.284, 4.748, 9.137], [-4.569, 0.0, 9.137], [0.0, 0.0, 9.137], [-2.284, 1.583, 9.137], [-6.854, 0.0, 7.0], [-4.569, 1.583, 7.0], [-6.854, 3.166, 7.0], [0.0, 1.583, 7.0], [-2.284, 3.166, 7.0], [-4.569, -1.583, 7.0], [0.0, 4.748, 7.0], [-2.284, 0.0, 7.0]]}, "structure_after_dft": {"cell_A": [[-0.0, 6.331, 0.0], [-9.138, -3.165, 0.0], [0.0, 0.0, 27.583]], "symbols": ["Sn", "S", "S", "Sn", "S", "S", "Sn", "S", "S", "Sn", "S", "S", "Sn", "S", "S", "W", "W", "W", "W", "W", "W", "W", "W", "W", "W", "W", "W", "W", "W", "W", "W", "W", "W", "W", "W", "W", "W", "W", "W", "W", "W", "W", "W", "W", "W", "W", "W"], "positions_A": [[-8.82, -0.948, 18.843], [-8.838, 1.115, 20.374], [-6.154, 0.075, 15.372], [-5.166, -1.049, 18.725], [-5.18, 1.072, 20.184], [-2.844, 0.026, 15.379], [-7.072, 2.129, 18.797], [-6.979, 4.257, 20.24], [-5.993, 3.13, 15.354], [-1.454, -1.043, 18.78], [-1.547, 1.092, 20.206], [0.479, 1.467, 15.32], [-3.365, 2.136, 18.709], [-3.331, 4.24, 20.191], [-2.056, 3.218, 15.357], [-6.843, -1.58, 13.761], [-4.548, 0.018, 13.607], [-6.901, 1.602, 13.677], [-0.026, -0.06, 13.596], [-2.358, 1.575, 13.61], [-4.492, 3.162, 13.562], [-0.125, 3.191, 13.715], [-2.308, 4.811, 13.626], [-6.854, 3.166, 11.432], [-4.569, -1.583, 11.432], [-6.854, 0.0, 11.432], [0.0, 4.748, 11.432], [-2.284, 0.0, 11.432], [-4.569, 1.583, 11.432], [0.0, 1.583, 11.432], [-2.284, 3.166, 11.432], [-6.854, 1.583, 9.21], [-4.569, 3.166, 9.21], [-6.854, -1.583, 9.21], [0.0, 3.166, 9.21], [-2.284, 4.748, 9.21], [-4.569, 0.0, 9.21], [0.0, 0.0, 9.21], [-2.284, 1.583, 9.21], [-6.854, 0.0, 7.083], [-4.569, 1.583, 7.083], [-6.854, 3.166, 7.083], [0.0, 1.583, 7.083], [-2.284, 3.166, 7.083], [-4.569, -1.583, 7.083], [0.0, 4.748, 7.083], [-2.284, 0.0, 7.083]]}}, {"contact_thickness": "5 planes", "contact_strains": [0.022, 0.0013], "area_A2": 57.85, "weight": 0.5, "values": {"electron_barrier_eV": 0.881, "hole_barrier_eV": 1.583, "work_function_of_slab_underside_eV": 4.894, "vacuum_level_change_on_adding_sheet_eV": 0.996, "rigid_work_of_separation_J_per_m2": 7.341, "spacing_between_outer_planes_A": 1.843}, "largest_force_eV_per_A": 0.036, "structure_from_learned_potential": {"cell_A": [[-0.0, 6.331, 0.0], [-9.138, -3.165, 0.0], [0.0, 0.0, 29.269]], "symbols": ["Sn", "S", "S", "Sn", "S", "S", "Sn", "S", "S", "Sn", "S", "S", "Sn", "S", "S", "W", "W", "W", "W", "W", "W", "W", "W", "W", "W", "W", "W", "W", "W", "W", "W", "W", "W", "W", "W", "W", "W", "W", "W", "W", "W", "W", "W", "W", "W", "W", "W", "W", "W", "W", "W", "W", "W", "W", "W"], "positions_A": [[-11.42, 0.543, 20.342], [-11.428, 2.611, 21.962], [-9.645, 1.578, 17.532], [-7.634, 0.576, 20.695], [-7.761, 2.597, 22.269], [-5.446, 1.594, 17.511], [-9.504, 3.551, 20.564], [-9.64, 5.774, 21.818], [-8.263, 4.752, 17.509], [-4.204, 0.383, 20.548], [-4.078, 2.607, 21.802], [-2.284, 1.528, 18.233], [-6.087, 3.737, 20.688], [-5.952, 5.762, 22.256], [-4.06, 4.746, 17.534], [-6.775, -1.576, 15.709], [-4.578, 0.023, 15.801], [-6.93, 1.587, 15.711], [0.009, 0.02, 15.798], [-2.288, 1.582, 16.038], [-4.568, 3.143, 15.797], [0.001, 3.142, 15.797], [-2.284, 4.748, 15.805], [-6.854, 3.166, 13.582], [-4.569, -1.583, 13.582], [-6.854, 0.0, 13.582], [0.0, 4.748, 13.582], [-2.284, 0.0, 13.582], [-4.569, 1.583, 13.582], [0.0, 1.583, 13.582], [-2.284, 3.166, 13.582], [-6.854, 1.583, 11.36], [-4.569, 3.166, 11.36], [-6.854, -1.583, 11.36], [0.0, 3.166, 11.36], [-2.284, 4.748, 11.36], [-4.569, 0.0, 11.36], [0.0, 0.0, 11.36], [-2.284, 1.583, 11.36], [-6.854, 0.0, 9.135], [-4.569, 1.583, 9.135], [-6.854, 3.166, 9.135], [0.0, 1.583, 9.135], [-2.284, 3.166, 9.135], [-4.569, -1.583, 9.135], [0.0, 4.748, 9.135], [-2.284, 0.0, 9.135], [-6.854, -1.583, 7.0], [-4.569, 0.0, 7.0], [-6.854, 1.583, 7.0], [0.0, 0.0, 7.0], [-2.284, 1.583, 7.0], [-4.569, 3.166, 7.0], [0.0, 3.166, 7.0], [-2.284, 4.748, 7.0]]}, "structure_after_dft": {"cell_A": [[-0.0, 6.331, 0.0], [-9.138, -3.165, 0.0], [0.0, 0.0, 29.269]], "symbols": ["Sn", "S", "S", "Sn", "S", "S", "Sn", "S", "S", "Sn", "S", "S", "Sn", "S", "S", "W", "W", "W", "W", "W", "W", "W", "W", "W", "W", "W", "W", "W", "W", "W", "W", "W", "W", "W", "W", "W", "W", "W", "W", "W", "W", "W", "W", "W", "W", "W", "W", "W", "W", "W", "W", "W", "W", "W", "W"], "positions_A": [[-11.422, 0.428, 20.27], [-11.423, 2.519, 21.822], [-9.646, 1.573, 17.526], [-7.634, 0.491, 20.587], [-7.751, 2.51, 22.159], [-5.419, 1.592, 17.516], [-9.482, 3.48, 20.455], [-9.634, 5.691, 21.742], [-8.289, 4.757, 17.516], [-4.225, 0.314, 20.454], [-4.073, 2.526, 21.741], [-2.286, 1.494, 18.163], [-6.073, 3.656, 20.586], [-5.956, 5.676, 22.159], [-4.064, 4.738, 17.527], [-6.793, -1.576, 15.729], [-4.579, 0.032, 15.826], [-6.914, 1.587, 15.728], [0.012, 0.03, 15.825], [-2.284, 1.587, 15.941], [-4.579, 3.138, 15.81], [0.01, 3.137, 15.81], [-2.285, 4.74, 15.784], [-6.854, 3.166, 13.6], [-4.569, -1.583, 13.6], [-6.854, 0.0, 13.6], [0.0, 4.748, 13.6], [-2.284, 0.0, 13.6], [-4.569, 1.583, 13.6], [0.0, 1.583, 13.6], [-2.284, 3.166, 13.6], [-6.854, 1.583, 11.391], [-4.569, 3.166, 11.391], [-6.854, -1.583, 11.391], [0.0, 3.166, 11.391], [-2.284, 4.748, 11.391], [-4.569, 0.0, 11.391], [0.0, 0.0, 11.391], [-2.284, 1.583, 11.391], [-6.854, 0.0, 9.164], [-4.569, 1.583, 9.164], [-6.854, 3.166, 9.164], [0.0, 1.583, 9.164], [-2.284, 3.166, 9.164], [-4.569, -1.583, 9.164], [0.0, 4.748, 9.164], [-2.284, 0.0, 9.164], [-6.854, -1.583, 7.04], [-4.569, 0.0, 7.04], [-6.854, 1.583, 7.04], [0.0, 0.0, 7.04], [-2.284, 1.583, 7.04], [-4.569, 3.166, 7.04], [0.0, 3.166, 7.04], [-2.284, 4.748, 7.04]]}}], "notes_on_the_results": {"notes": ["in the second cell, the atoms of the sheet's lowest plane lie from 1.71 to 2.36 Å over the contact's top plane, and the barriers are means over places that differ by up to 0.25 eV", "a bond in the sheet has changed by over 10%, so the barriers only say where the free sheet's edges would lie"]}, "run_times": ["starting structure from the learned potential PET-MAD, 2 runs (47 to 55 atoms): 44 to 48 s each on 16 vCPUs (AMD EPYC).", "r²SCAN+rVV10 relaxation in our DFT code, 2 runs (47 to 55 atoms): 161 to 234 s each on 16 vCPUs (AMD EPYC).", "r²SCAN+rVV10 single point in our DFT code, 2 runs (47 to 55 atoms): 99 to 114 s each on 16 vCPUs (AMD EPYC).", "r²SCAN+rVV10 single points on the whole and its two parts in our DFT code, 2 runs (47 to 55 atoms): 114 to 318 s each on 16 vCPUs (AMD EPYC, Intel Xeon)."]}